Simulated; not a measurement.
{"formula": "Sc6GaAs2S3", "space_group": "C2/m", "property": "electric field gradients and quadrupole couplings", "method": {"name": "r²SCAN", "program": "dft", "known_error": "In our tests on 74 crystals, 83 quadrupole couplings of various elements lay typically 10% from the measured ones, and within 25% four times in five, though small ones can be far off."}, "notes": ["The gradients are for atoms at rest. Vzz is the tensor's principal value of largest size. A coupling is the size of eQVzz/h, for the isotope's tabulated quadrupole moment Q (Stone, IAEA, INDC(NDS)-0833, 2021). A site's number counts its element's sites in the structure's order."], "caution": "Some of these results are doubtful; see the notes after them.", "values": {"sites": {"Sc1": {"Vzz_1e21_V_per_m2": -1.17, "asymmetry": 0.17, "isotope": "45Sc", "quadrupole_coupling_size_MHz": 6.22, "highest_NQR_line_MHz": 1.33}, "Sc2": {"Vzz_1e21_V_per_m2": 0.27, "asymmetry": 0.18, "isotope": "45Sc", "quadrupole_coupling_size_MHz": 1.43, "highest_NQR_line_MHz": 0.306}, "Sc3": {"Vzz_1e21_V_per_m2": 1.1, "asymmetry": 0.09, "isotope": "45Sc", "quadrupole_coupling_size_MHz": 5.83, "highest_NQR_line_MHz": 1.25}, "Ga": {"Vzz_1e21_V_per_m2": 6.56, "asymmetry": 0.51, "isotope": "69Ga", "quadrupole_coupling_size_MHz": 27.1, "highest_NQR_line_MHz": 14.1}, "As": {"Vzz_1e21_V_per_m2": -0.72, "asymmetry": 0.74, "Vzz_axis": "along b", "isotope": "75As", "quadrupole_coupling_size_MHz": 5.39, "highest_NQR_line_MHz": 2.93}, "S1": {"Vzz_1e21_V_per_m2": -1.48, "asymmetry": 0.43, "isotope": "33S", "quadrupole_coupling_size_MHz": 2.48, "highest_NQR_line_MHz": 1.28}, "S2": {"Vzz_1e21_V_per_m2": -0.82, "asymmetry": 0.73, "isotope": "33S", "quadrupole_coupling_size_MHz": 1.38, "highest_NQR_line_MHz": 0.749}}}, "structure": {"cell": {"a": 16.587, "b": 3.739, "c": 7.666, "beta": 103.7}, "sites": [["Sc", "4i", 0.1659, 0, 0.0809], ["Sc", "4i", 0.1681, 0, 0.5828], ["Sc", "4i", 0.4984, 0, 0.2546], ["Ga", "2a", 0, 0, 0], ["As", "4i", 0.3339, 0, 0.667], ["S", "2c", 0, 0, 0.5], ["S", "4i", 0.3314, 0, 0.1683]], "relaxed_in": "r²SCAN", "starting_structure": "a calculated one from the Alexandria database"}, "ground_state": {"method": "r²SCAN", "program": "dft", "energy_above_hull_meV_per_atom": 43, "magnetic_order": "none"}, "notes_on_the_results": {"notes": ["At As, a coarser mesh of k-points changes the gradient by 9%.", "By Löwdin's projections, As's p orbital along the axis of Vzz holds 1.37 electrons, and the two across it 1.38 each on average. These counts move charge from anions to cations, so they compare only between sites with like neighbours, and to about 0.03 electron. In our tests an imbalance of under 0.2 electron followed the gradient poorly.", "At Sc1, Sc2, Sc3, Ga, S1 and S2, a coarser mesh of k-points may change the gradient by up to a quarter, or by 0.04 × 10²¹ V/m² where it is small."]}, "run_times": {"this_property": ["r²SCAN single point with electric field gradients, 2 runs (12 atoms): 13 s (450 k-points) and 29 s (972 k-points) on 16 vCPUs (AMD EPYC).", "r²SCAN single point (12 atoms, 450 k-points): 24 s on 16 vCPUs (AMD EPYC).", "Together these used 18 vCPU-minutes."]}}